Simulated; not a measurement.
{"formula": "CrMnZn", "space_group": "Imm2", "property": "magnetic moments under pressure", "method": {"name": "r²SCAN, from cells of slightly less and more volume with the shape and atoms relaxed, at 0 K", "program": "dft", "known_error": "In our tests of r²SCAN on three strongly magnetic metals, the net moment's fall with pressure was within 12% of the measured one in two of them, but three times too small in YFe₂, and in 29 crystals whose d ln m/d ln V was 1 or more, another meta-GGA found no magnetic order in half, and typically differed by a factor of two in the rest."}, "notes": ["r²SCAN can give V, Cr or Mn moments that are too large, or that the real metal lacks, and may then make it far too soft. In one test, on ten metals in which a third or more of the atoms were of those elements and had at least 1 μB, three bulk moduli were 24 to 43% below the measured ones, and the rest within 18%.", "The remaining notes are on the crystal's structure and ground state.", "r²SCAN can give a metal moments that are too large, or that the real one lacks, and can choose the wrong order.", "r²SCAN's large moments on Cr or Mn made several metals' volumes over 5% too large in our tests."], "values": {"log_moment_slope_with_log_volume": 0.71, "hydrostatic_bulk_modulus_GPa": 92.4}, "structure": {"cell": {"a": 3.05, "b": 3.366, "c": 8.322}, "sites": [["Cr", "2a", 0, 0, 0], ["Mn", "2a", 0, 0, 0.3415], ["Zn", "2a", 0, 0, 0.6714]], "relaxed_in": "r²SCAN", "starting_structure": "a calculated one from the Alexandria database"}, "ground_state": {"method": "r²SCAN", "program": "dft", "energy_above_hull_meV_per_atom": 0, "magnetic_order": "ferrimagnetic"}, "notes_on_the_results": {"notes": ["With 2% less and more volume (steps of 0.02 in ln V), and the shape and atoms relaxed, in the same magnetic order, the pressure changes by +1.93 and −1.76 GPa, which is a bulk modulus of 92.4 GPa. Each 1% of volume changes a by 0.38%, b by 0.30% and c by 0.32%.", "The integral of the spin density's size, which is 2.54 μB per atom, changes by −1.43% when squeezed and by +1.39% when stretched, so d ln m/d ln V is 0.71. The net moment changes by +0.005 and −0.006 μB per formula unit."]}, "run_times": {"this_property": ["r²SCAN relaxation in a fixed cell, 8 runs (3 atoms, 5,400 k-points, spin-polarised): from 24 s (1 step) to 50 s (3 steps) on 16 vCPUs (Intel Xeon), summing to 4.6 min."]}}